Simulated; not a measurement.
{"formula": "Na2TiSiS5", "space_group": "Cmc2_1", "property": "spin–orbit splittings at the band edges", "method": {"name": "r²SCAN with spin–orbit coupling", "program": "dft", "known_error": "In our tests on 11 semiconductors with no atom heavier than tellurium, r²SCAN's split-off energies were typically 5% under the measured ones (in Carrier and Wei, arXiv:cond-mat/0403409), while its gaps are usually too narrow, and its spin splittings have had only one test against measurement (Sakano et al., arXiv:1205.3005)."}, "notes": ["The bands, and so the gap, were made self-consistent with spin–orbit coupling, with no atom moved.", "Coordinates of k are in the reciprocal axes of the conventional cell.", "The remaining notes are on the crystal's structure and ground state.", "The gap in r²SCAN is typically 20 to 30% too narrow, by our tests."], "values": {"r²SCAN_gap_without_the_coupling_eV": 1.37, "r²SCAN_gap_with_the_coupling_eV": 1.36, "valence_top_at": "zone-boundary point k = (0, 1, 0)", "conduction_bottom_at": "Γ", "valence_spin_splitting_meV": 0, "valence_spin_splitting_coefficient_α_eV_Å": "under 0.05", "conduction_spin_splitting_meV": 0, "conduction_spin_splitting_coefficient_α_eV_Å": "under 0.05"}, "structure": {"cell": {"a": 3.519, "b": 17.176, "c": 12.46}, "sites": [["Na", "4a", 0, 0.1122, 0], ["Na", "4a", 0, 0.1219, 0.3503], ["Ti", "4a", 0, 0.223, 0.628], ["Si", "4a", 0, 0.431, 0.2462], ["S", "4a", 0, 0.0509, 0.6398], ["S", "4a", 0, 0.2896, 0.0011], ["S", "4a", 0, 0.3083, 0.2702], ["S", "4a", 0, 0.3468, 0.6684], ["S", "4a", 0, 0.4911, 0.3871]], "relaxed_in": "r²SCAN", "starting_structure": "a calculated one from the Alexandria database"}, "ground_state": {"method": "r²SCAN", "program": "dft", "energy_above_hull_meV_per_atom": 41, "magnetic_order": "none"}, "notes_on_the_results": {"notes": ["Without the coupling, neither edge is a threefold level that lies clear of the other bands, so no split-off energy is given.", "Spins at the valence edge: the band's two branches lie within 1 meV of each other. Near the zone-boundary point k = (0, 1, 0) they have no splitting that is linear in k, or one with a coefficient under 0.05 eV Å. The fit gives about 0.037, which is too small to be resolved here.", "Spins at the conduction edge: the band's two branches lie within 1 meV of each other. Near Γ they have no splitting that is linear in k, or one with a coefficient under 0.05 eV Å. The fit gives about 0.032, which is too small to be resolved here."]}, "run_times": {"this_property": ["r²SCAN+SOC single point with band energies (18 atoms, 40 k-points, with a search for the band edges over many further k-points): 91 s on 16 vCPUs (Intel Xeon)."]}}